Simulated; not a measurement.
{"formula": "CoGaAlO4", "space_group": "P4_122", "property": "refractive index and optical absorption", "method": {"name": "r²SCAN+U by independent particles, moved to HSE06's gap, without excitons, local fields, phonons or spin–orbit coupling", "program": "dft", "known_error": "We have no test on magnets, and in our tests on 54 other crystals with direct gaps over 1.2 eV, it missed the refractive index measured below the gap by 3% on average."}, "notes": ["In a magnet one shift for all transitions is crude, and those within an ion's own shell, which colour many such crystals, are missing.", "The onsets share the error of HSE06's gap. In our tests on 44 magnetic insulators of 3d metals, HSE06 missed the measured gap, mostly an edge of absorption, by 0.7 eV on average, and was usually too wide.", "The remaining notes are on the crystal's structure and ground state.", "In our tests on oxides, the gap in r²SCAN with a U missed measured ones by 0.5 eV on average, and was about as often too wide as too narrow.", "r²SCAN+U can choose the wrong magnetic order, or give one to a crystal that really has none."], "values": {"refractive_index_at_long_wavelengths": 1.87, "electronic_permittivity": 3.49, "refractive_index_at_589_nm": 1.9, "refractive_index_at_589_nm_by_polarisation": {"across c": 1.89, "along c": 1.91}, "birefringence_at_long_wavelengths": 0.014, "birefringence_at_589_nm": 0.016, "abbe_number": 45, "onset_of_direct_absorption_at_1_per_μm_eV": 4.4, "onset_above_band_gap_eV": 0.36, "onset_of_direct_absorption_at_10_per_μm_eV": 5.79, "direct_absorption_at_589_nm_per_μm": 0, "efficiency_of_an_ideal_solar_cell_0.5_μm_thick_by_direct_absorption_percent": 0.0}, "structure": {"cell": {"a": 5.825, "c": 8.151}, "sites": [["Co", "4a", 0, 0.2412, 0], ["Ga", "4b", 0.5, 0.2422, 0], ["Al", "4c", 0.2572, 0.2572, 0.375], ["O", "8d", 0.0007, 0.2636, 0.7445], ["O", "8d", 0.2622, 0.4924, 0.9926]], "relaxed_in": "r²SCAN+U (U = 2.3 eV on Co)", "starting_structure": "a calculated one from the Open Quantum Materials Database"}, "ground_state": {"method": "r²SCAN+U", "program": "dft", "energy_above_hull_meV_per_atom": 65, "magnetic_order": "antiferromagnetic"}, "notes_on_the_results": {"notes": ["Every transition is moved up by 0.81 eV, which makes the least direct gap 4.04 eV, as in HSE06. That is also its band gap.", "The transition across r²SCAN+U's least direct gap is forbidden or nearly so: its Kane energy 2|p|²/m is under 0.01 eV. The first transition at that point whose mean Kane energy is 1 eV or more lies 1.48 eV higher.", "Direct absorption that is under 1 per μm, but can still matter in a thick piece, begins at the least direct gap of 4.04 eV.", "Some polarisation reaches 1 per μm at 4.36 eV, and at 4.51 eV all of them do, a spread of 0.15 eV. By axis, it is first reached at 4.36 eV across c and 4.46 eV along c. In between, the strongest absorption falls back to 0.96 per μm, at 4.46 eV.", "Up to 11 eV, the mean ε₂, smoothed by 0.1 eV, has peaks of 0.34 at 4.7 eV and 1.5 at 6.2 eV.", "The remaining notes are on the crystal's structure and ground state.", "Another structure of this formula, one from OQMD in space group P4_122 too but with its atoms arranged differently, lies 59 meV per atom below the crystal."]}, "run_times": {"this_property": ["HSE06 single point with band energies (56 atoms, 8 k-points, bands at 2 k-points, spin-polarised): 47 s on 32 vCPUs (AMD EPYC).", "r²SCAN+U single point with independent-particle optics (56 atoms, 96 k-points, 48-point k-mesh for the optics, 403 bands, k·p interpolation between the k-points, spin-polarised): 2.8 min on 16 vCPUs (AMD EPYC).", "r²SCAN+U single point with independent-particle optics (56 atoms, 96 k-points, 1 k-point for the optics, 119 empty bands, spin-polarised): 1.7 min on 16 vCPUs (AMD EPYC).", "Together these used 98 vCPU-minutes."]}}